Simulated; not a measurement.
{"formula": "LaAuOS", "space_group": "P2_1", "property": "spin–orbit splittings at the band edges", "method": {"name": "r²SCAN with spin–orbit coupling", "program": "dft", "known_error": "In our tests on 11 semiconductors with no atom heavier than tellurium, r²SCAN's split-off energies were typically 5% under the measured ones (in Carrier and Wei, arXiv:cond-mat/0403409), while its gaps are usually too narrow, and its spin splittings have had only one test against measurement (Sakano et al., arXiv:1205.3005)."}, "notes": ["The bands, and so the gap, were made self-consistent with spin–orbit coupling, with no atom moved.", "The ground state's gap with the coupling is from another run, whose band edges were sought in another way.", "Coordinates of k are in the reciprocal axes of the conventional cell.", "The remaining notes are on the crystal's structure and ground state.", "In our tests on compounds of Rh, Ir, Pd, Pt or Au with oxygen or a halogen, the gap in r²SCAN was typically 30 to 50% narrower than HSE06's, which may itself be too wide."], "structure": {"cell": {"a": 5.921, "b": 5.921, "c": 11.137, "beta": 96.64}, "sites": [["La", "2a", 0.0203, -0.0028, 0.1068], ["La", "2a", 0.4769, 0, 0.8933], ["Au", "2a", 0.1994, 0.3157, 0.4915], ["Au", "2a", 0.5, 0.0612, 0.2907], ["O", "2a", 0.2496, 0.7458, 0.0003], ["O", "2a", 0.2498, 0.2458, 0.997], ["S", "2a", 0.2159, 0.3399, 0.2877], ["S", "2a", 0.2206, 0.2874, 0.6978]], "relaxed_in": "r²SCAN", "starting_structure": "a calculated one from the Open Quantum Materials Database"}, "values": {"r²SCAN_gap_without_the_coupling_eV": 2.47, "r²SCAN_gap_with_the_coupling_eV": 2.39, "valence_top_at": "zone-boundary point k = (0.5, 0.5, 0)", "conduction_bottom_at": "near k = (0.04, 0, −0.15)", "valence_spin_splitting_meV": 0, "valence_spin_splitting_coefficient_α_eV_Å": 0.08, "conduction_spin_splitting_meV": 52, "conduction_spin_splitting_coefficient_α_eV_Å": 0.42}, "ground_state": {"method": "r²SCAN", "program": "dft", "energy_above_hull_meV_per_atom": 87, "magnetic_order": "none"}, "notes_on_the_results": {"notes": ["Without the coupling, neither edge is a threefold level that lies clear of the other bands, so no split-off energy is given.", "Spins at the valence edge: the band's two branches lie within 1 meV of each other. Near the zone-boundary point k = (0.5, 0.5, 0) they part by 2αk, with a linear coefficient α of 0.08 eV Å along [0 1 0] and next to nothing across it. The spins keep mostly to one axis, along [0 1 0]. Their component along it makes up 100% of their squared length, with each direction of k weighted by its splitting squared. Rashba's pattern makes up 0% of the spins' squared length, with the same weights.", "Spins at the conduction edge: the band's two branches lie 52 meV apart. The edge lies 0.089 Å⁻¹ from Γ, where time reversal makes them meet, and 21 meV lower than the band there. Near Γ they part by 2αk, with a linear coefficient α of 0.42 eV Å roughly along [3 0 −1], 0.22 along [0 1 0], and 0.14 at right angles to both. The spins point towards the point or away from it, in a radial pattern. Their component along any one axis makes up at most 80% of their squared length, with each direction of k weighted by its splitting squared. But the spin–orbit field that splits the branches keeps less to one axis than the spins do, since they follow it more fully along some axes than along others. The field's share, which is the largest α² over the sum of α² along α's three principal axes, is 72%, and counts as the overall share. Rashba's pattern makes up 0% of the spins' squared length, with the same weights.", "The remaining notes are on the crystal's structure and ground state.", "The crystal lies 87 meV per atom above another structure of this formula, one from OQMD in space group Cmme."]}, "run_times": {"this_property": ["r²SCAN+SOC single point with band energies (16 atoms, 24 k-points, with a search for the band edges over many further k-points): 2.4 min on 16 vCPUs (AMD EPYC)."]}}